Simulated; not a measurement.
{"series": "Binding of L, with a charge of −2, to give La(III) with 1 × L, at a net charge of +1", "what_changes": "the ligand L", "about": "These values are gathered from the members' own records, and the series may have further members that aren't given here. A pair of members is compared in the methods that have both. The methods disagree on it if two put it in opposite orders, each by more than any stated margin, and it's otherwise too close to tell if one is within that margin. Signs are counted likewise. A percentage is null where the mean size is within the margin. Agreement between methods doesn't show that they're right.", "quantities": [{"quantity": "log₁₀ K of binding, with 12 outer waters", "methods_and_checks": ["Single points in def2-TZVPD and SMD water, with any CCSD(T) in a local approximation (DLPNO) and near its basis limit, on B3LYP-D4's structures and vibrations of the lowest forms that a learned potential proposed, at 25 °C. Any CCSD(T) has ωB97M-V's outer waters. All methods share their arrangements, which scatter by about 6 kJ/mol a solute, so small differences between members may be chance. Against 553 binding constants that were measured, or follow from measured constants, ωB97M-V's values with 12 outer waters were 2.5 powers of ten off on average (50% of their mean size), with a mean error of +1.8. The other methods' average misses were: PBE0-D3(BJ) 3.3, r²SCAN-D4 2.9, CCSD(T) 2.5 (on 131). Between like-charged cases that differ only in the ion or the ligand, the 2741 changes were off by 67% of their measured mean size, and 92% of the 1754 of a power of ten or more had the right sign. Within one oxidation state, the 2708 changes were off by 67% of their measured mean size, and 92% of the 1736 of a power of ten or more had the right sign. The check of ωB97M-V, whose marks were 2 powers of ten, 50% and 85%, was missed."], "members": [{"member": "1-hydroxyethane-1,1-diphosphonate, as C₂H₆O₇P₂²⁻", "note": "[La(H₂O)₉]³⁺ + C₂H₆O₇P₂²⁻ ⇌ [La(C₂H₆O₇P₂)(H₂O)₆]⁺ + 3 H₂O.", "ωB97M-V": 8.6, "PBE0-D3(BJ)": 11.8, "r²SCAN-D4": 8.9}, {"member": "L-tartrate, as C₄H₄O₆²⁻", "note": "[La(H₂O)₉]³⁺ + C₄H₄O₆²⁻ ⇌ [La(C₄H₄O₆)(H₂O)₇]⁺ + 2 H₂O.", "ωB97M-V": 4.1, "PBE0-D3(BJ)": 5.5, "r²SCAN-D4": 5.6}, {"member": "catecholate, as C₆H₄O₂²⁻", "note": "[La(H₂O)₉]³⁺ + C₆H₄O₂²⁻ ⇌ [La(C₆H₄O₂)(H₂O)₆]⁺ + 3 H₂O.", "ωB97M-V": 11.8, "PBE0-D3(BJ)": 14.4, "r²SCAN-D4": 11.5}, {"member": "malonate, as C₃H₂O₄²⁻", "note": "[La(H₂O)₉]³⁺ + C₃H₂O₄²⁻ ⇌ [La(C₃H₂O₄)(H₂O)₈]⁺ + H₂O.", "ωB97M-V": 5.6, "PBE0-D3(BJ)": 7.3, "r²SCAN-D4": 6.7}, {"member": "oxalate, as C₂O₄²⁻", "note": "[La(H₂O)₉]³⁺ + C₂O₄²⁻ ⇌ [La(C₂O₄)(H₂O)₆]⁺ + 3 H₂O.", "ωB97M-V": 6.4, "PBE0-D3(BJ)": 9.3, "r²SCAN-D4": 7.2}, {"member": "phosphate, as HPO₄²⁻", "note": "[La(H₂O)₉]³⁺ + HPO₄²⁻ ⇌ [La(HPO₄)(H₂O)₇]⁺ + 2 H₂O.", "ωB97M-V": 4.5, "PBE0-D3(BJ)": 6.5, "r²SCAN-D4": 4.7}, {"member": "sulfate, as SO₄²⁻", "note": "[La(H₂O)₉]³⁺ + SO₄²⁻ ⇌ [La(SO₄)(H₂O)₈]⁺ + H₂O.", "ωB97M-V": 3.9, "PBE0-D3(BJ)": 5.7, "r²SCAN-D4": 4.9}], "agreement": {"margin": 0.5, "all methods": {"on_each_member's_sign": {"agree": 7, "disagree": 0}, "on_each_pair's_order": {"agree": 17, "disagree": 1, "too_close_to_tell": 3}}, "PBE0-D3(BJ) against ωB97M-V": {"on_each_member's_sign": {"agree": 7, "disagree": 0}, "on_each_pair's_order": {"agree": 19, "disagree": 0, "too_close_to_tell": 2}, "mean_difference": 2.23, "mean_absolute_difference_as_percent_of_the_mean_size": 34.7, "mean_absolute_difference_in_changes_between_members_as_percent_of_their_mean_size": 24.9}, "r²SCAN-D4 against ωB97M-V": {"on_each_member's_sign": {"agree": 7, "disagree": 0}, "on_each_pair's_order": {"agree": 17, "disagree": 0, "too_close_to_tell": 4}, "mean_difference": 0.657, "mean_absolute_difference_as_percent_of_the_mean_size": 11.6, "mean_absolute_difference_in_changes_between_members_as_percent_of_their_mean_size": 22.8}}}, {"quantity": "log₁₀ K of binding, with no outer waters", "methods_and_checks": ["Single points in def2-TZVPD and SMD water, with any CCSD(T) in a local approximation (DLPNO) and near its basis limit, on B3LYP-D4's structures and vibrations of the lowest forms that a learned potential proposed, at 25 °C. Each species' form was chosen by ωB97M-V, allowing for outer waters, and so needn't be its lowest without them, or in another method. Against 553 binding constants that were measured, or follow from measured constants, ωB97M-V's values with no outer waters were 9.3 powers of ten off on average (185% of their mean size), with a mean error of +9.3. The other methods' average misses were: PBE0-D3(BJ) 10.0, r²SCAN-D4 10.1, LC-ωPBE-D3(BJ) 10.4, CCSD(T) 9.1 (on 188). Between like-charged cases that differ only in the ion or the ligand, the 2741 changes were off by 121% of their measured mean size, and 93% of the 1754 of a power of ten or more had the right sign. Within one oxidation state, the 2708 changes were off by 120% of their measured mean size, and 93% of the 1736 of a power of ten or more had the right sign. The check of ωB97M-V, whose marks were 2 powers of ten, 50% and 85%, was missed."], "members": [{"member": "1-hydroxyethane-1,1-diphosphonate, as C₂H₆O₇P₂²⁻", "note": "[La(H₂O)₉]³⁺ + C₂H₆O₇P₂²⁻ ⇌ [La(C₂H₆O₇P₂)(H₂O)₆]⁺ + 3 H₂O.", "ωB97M-V": 13.7, "PBE0-D3(BJ)": 15.2, "r²SCAN-D4": 13.2, "LC-ωPBE-D3(BJ)": 15.6}, {"member": "L-tartrate, as C₄H₄O₆²⁻", "note": "[La(H₂O)₉]³⁺ + C₄H₄O₆²⁻ ⇌ [La(C₄H₄O₆)(H₂O)₇]⁺ + 2 H₂O.", "ωB97M-V": 8.5, "PBE0-D3(BJ)": 8.4, "r²SCAN-D4": 8.7, "LC-ωPBE-D3(BJ)": 7.8}, {"member": "catecholate, as C₆H₄O₂²⁻", "note": "[La(H₂O)₉]³⁺ + C₆H₄O₂²⁻ ⇌ [La(C₆H₄O₂)(H₂O)₇]⁺ + 2 H₂O.", "ωB97M-V": 19.9, "PBE0-D3(BJ)": 20.8, "r²SCAN-D4": 20.3, "LC-ωPBE-D3(BJ)": 20.5}, {"member": "malonate, as C₃H₂O₄²⁻", "note": "[La(H₂O)₉]³⁺ + C₃H₂O₄²⁻ ⇌ [La(C₃H₂O₄)(H₂O)₈]⁺ + H₂O.", "ωB97M-V": 8.7, "PBE0-D3(BJ)": 9.3, "r²SCAN-D4": 9.9, "LC-ωPBE-D3(BJ)": 8.2}, {"member": "oxalate, as C₂O₄²⁻", "note": "[La(H₂O)₉]³⁺ + C₂O₄²⁻ ⇌ [La(C₂O₄)(H₂O)₇]⁺ + 2 H₂O.", "ωB97M-V": 12.5, "PBE0-D3(BJ)": 12.2, "r²SCAN-D4": 12.3, "LC-ωPBE-D3(BJ)": 12.4}, {"member": "phosphate, as HPO₄²⁻", "note": "[La(H₂O)₉]³⁺ + HPO₄²⁻ ⇌ [La(HPO₄)(H₂O)₈]⁺ + H₂O.", "ωB97M-V": 11.1, "PBE0-D3(BJ)": 12.2, "r²SCAN-D4": 12.7, "LC-ωPBE-D3(BJ)": 11.1}, {"member": "sulfate, as SO₄²⁻", "note": "[La(H₂O)₉]³⁺ + SO₄²⁻ ⇌ [La(SO₄)(H₂O)₈]⁺ + H₂O.", "ωB97M-V": 7.6, "PBE0-D3(BJ)": 9.0, "r²SCAN-D4": 9.1, "LC-ωPBE-D3(BJ)": 7.8}], "agreement": {"margin": 0.5, "all methods": {"on_each_member's_sign": {"agree": 7, "disagree": 0}, "on_each_pair's_order": {"agree": 16, "disagree": 1, "too_close_to_tell": 4}}, "PBE0-D3(BJ) against ωB97M-V": {"on_each_member's_sign": {"agree": 7, "disagree": 0}, "on_each_pair's_order": {"agree": 17, "disagree": 1, "too_close_to_tell": 3}, "mean_difference": 0.729, "mean_absolute_difference_as_percent_of_the_mean_size": 7.2, "mean_absolute_difference_in_changes_between_members_as_percent_of_their_mean_size": 17.4}, "r²SCAN-D4 against ωB97M-V": {"on_each_member's_sign": {"agree": 7, "disagree": 0}, "on_each_pair's_order": {"agree": 17, "disagree": 0, "too_close_to_tell": 4}, "mean_difference": 0.6, "mean_absolute_difference_as_percent_of_the_mean_size": 6.8, "mean_absolute_difference_in_changes_between_members_as_percent_of_their_mean_size": 20.9}, "LC-ωPBE-D3(BJ) against ωB97M-V": {"on_each_member's_sign": {"agree": 7, "disagree": 0}, "on_each_pair's_order": {"agree": 18, "disagree": 0, "too_close_to_tell": 3}, "mean_difference": 0.2, "mean_absolute_difference_as_percent_of_the_mean_size": 4.9, "mean_absolute_difference_in_changes_between_members_as_percent_of_their_mean_size": 20.2}}}, {"quantity": "the product's shortest bond from the centre to that ligand, in Å", "methods_and_checks": ["B3LYP-D4 in C-PCM water, with no outer waters. Each species' form was chosen by ωB97M-V, allowing for outer waters, and so needn't be its lowest without them, or in another method."], "members": [{"member": "1-hydroxyethane-1,1-diphosphonate, as C₂H₆O₇P₂²⁻", "note": "In [La(C₂H₆O₇P₂)(H₂O)₆]⁺.", "B3LYP-D4": 2.477}, {"member": "L-tartrate, as C₄H₄O₆²⁻", "note": "In [La(C₄H₄O₆)(H₂O)₇]⁺.", "B3LYP-D4": 2.561}, {"member": "catecholate, as C₆H₄O₂²⁻", "note": "In [La(C₆H₄O₂)(H₂O)₇]⁺.", "B3LYP-D4": 2.473}, {"member": "malonate, as C₃H₂O₄²⁻", "note": "In [La(C₃H₂O₄)(H₂O)₈]⁺.", "B3LYP-D4": 2.571}, {"member": "oxalate, as C₂O₄²⁻", "note": "In [La(C₂O₄)(H₂O)₇]⁺.", "B3LYP-D4": 2.531}, {"member": "phosphate, as HPO₄²⁻", "note": "In [La(HPO₄)(H₂O)₈]⁺.", "B3LYP-D4": 2.531}, {"member": "sulfate, as SO₄²⁻", "note": "In [La(SO₄)(H₂O)₈]⁺.", "B3LYP-D4": 2.635}]}]}